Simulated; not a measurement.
{"formula": "CsAgZnCl4", "space_group": "P2_1/m", "property": "relaxed structure and formation energy", "method": {"name": "r²SCAN+rVV10", "program": "dft"}, "notes": ["A learned potential took the relaxation's first steps, and DFT finished it. No distortion of lower symmetry was looked for, except any that an order of spins or orbitals brings, so the crystal may be unstable against one.", "The hull is built from a list of measured and predicted phases of these elements, in the same method. Most of those were relaxed by a learned potential and then loosely by DFT, which in a few left the potential's cell as it was.", "In our tests the cohesive energies of 22 transition metals missed by 0.4 eV per atom on average, and a compound carries its elements' errors in proportion.", "A label such as Cl1 counts that element's sites, in the structure's order.", "The formation energy is relative to bcc Cs, fcc Ag, hcp Zn and Cl₂ molecules.", "Our list of phases has no other structure of this formula, so none was compared.", "r²SCAN+rVV10 puts Cu's and Ag's filled d levels too high, so such a compound's gap is typically 1 to 2 eV too narrow, and can close."], "values": {"formation_energy_eV_per_atom": -1.507, "energy_above_hull_meV_per_atom": 19, "cohesive_energy_eV_per_atom": 3.06, "band_gap_eV": 3.54, "gap_is_direct": false, "least_direct_gap_eV": 3.56, "density_g_per_cm3": 3.93, "volume_Å3_per_atom": 27.04, "magnetic_order": "none", "dimensions_of_bonding": 3, "is_polar": false, "nearest_neighbours_Å": {"Zn–Cl": 2.23, "Ag–Cl": 2.56, "Cs–Cl": 3.33}, "neighbours": {"Cs": "11 Cl at 3.33 to 3.95 Å and 1 Zn at 3.88 Å", "Ag": "5 Cl (1 at 2.56, 2 at 2.76 and 2 at 2.78 Å) [distorted AgCl₅ square pyramid]", "Zn": "4 Cl (1 at 2.23, 1 at 2.24 and 2 at 2.30 Å) [ZnCl₄ tetrahedron, angles 101 to 116°]", "Cl1": "1 Zn at 2.24 Å and 4 Cs (1 at 3.47, 1 at 3.52 and 2 at 3.56 Å)", "Cl2": "1 Zn at 2.23 Å, 1 Ag at 2.56 Å (Zn–Cl–Ag 106°) and 1 Cs at 3.33 Å", "Cl3": "1 Zn at 2.30 Å, 2 Ag at 2.76 and 2.78 Å and 3 Cs (1 at 3.78, 1 at 3.79 and 1 at 3.95 Å)"}, "shortest_distances_of_other_pairs_Å": {"Ag–Zn": 3.01, "Ag–Ag": 3.94}, "lowest_mixture_of_other_formulas": [{"formula": "CsZnCl3", "space_group": "Pnma", "share_of_atoms": 0.714, "formation_energy_eV_per_atom": -1.867, "structure_is_from": "our own calculations"}, {"formula": "AgCl", "space_group": "Fm-3m", "share_of_atoms": 0.286, "formation_energy_eV_per_atom": -0.673, "structure_is_from": "the Materials Project"}], "energy_above_that_mixture_meV_per_atom": 19}, "structure": {"cell": {"a": 5.999, "b": 7.106, "c": 9.524, "beta": 111.19}, "sites": [["Cs", "2e", 0.1739, 0.25, 0.4072], ["Ag", "2e", 0.3518, 0.25, 0.9863], ["Zn", "2e", 0.6709, 0.25, 0.8047], ["Cl", "2e", 0.7953, 0.25, 0.6099], ["Cl", "2e", 0.9577, 0.25, 0.0324], ["Cl", "4f", 0.418, -0.0001, 0.7827]], "relaxed_in": "r²SCAN+rVV10", "before_relaxation": {"source": "a calculated one from the Alexandria database", "space_group": "P2_1/m", "cell": {"a": 6.493, "b": 7.435, "c": 9.368, "beta": 107.35}, "sites": [["Cs", "2e", 0.2186, 0.25, 0.4192], ["Ag", "2e", 0.3486, 0.25, 0.987], ["Zn", "2e", 0.7054, 0.25, 0.8129], ["Cl", "2e", 0.8072, 0.25, 0.6008], ["Cl", "2e", 0.9734, 0.25, 0.0308], ["Cl", "4f", 0.4662, 0.011, 0.7958]]}}, "notes_on_the_results": {"notes": ["Through its 5 Cl, Ag shares edges with 2 Ag and 1 Zn, and corners with 3 Zn. Through its 4 Cl, Zn shares an edge with 1 Ag, and corners with 3 Ag. That count leaves out Cs.", "No moments survive from a start with parallel spins.", "The band gap is indirect, from the zone-boundary point k = (0, 0, 0.5) to Γ. The least direct gap lies at Γ. Here k is in the reciprocal axes of the conventional cell."], "on_the_method": {"known_error": "On compounds with a large volume per atom in our tests, it missed measured formation enthalpies by 0.06 eV per atom and volumes by 1.7% on average. Its competing phases and elements may have used any of our builds. Put on one zero, their energies agreed within 0.13 meV per atom in nine of ten, but about one magnetic run in fifty ended in another state."}}, "run_times": {"relaxation_and_ground_state": ["The learned potential PET-MAD, first guess at the structure, which DFT may not use (14 atoms): 14 s on 4 vCPUs (AMD EPYC).", "r²SCAN+rVV10 single point (14 atoms, 24 k-points, spin-polarised): 22 s on 4 vCPUs (Intel Xeon).", "r²SCAN+rVV10 single point (14 atoms, 112 k-points): 19 s on 16 vCPUs (Intel Xeon).", "r²SCAN+rVV10 relaxation, 2 runs (14 atoms, 24 k-points): 3 s (2 steps) and 8 s (7 steps) on 16 vCPUs (AMD EPYC).", "r²SCAN+rVV10 single point with band energies, 2 runs (14 atoms, 24 k-points): 8 s (bands at 86 k-points) and 9 s (bands at 22 k-points) on 16 vCPUs.", "Together these used 15 vCPU-minutes."]}}